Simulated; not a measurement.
{"material": "amorphous La₉₀Zr₁₀ oxide", "nominal_atomic_percent": {"La": 35.29, "O": 60.78, "Zr": 3.92}, "how_its_cells_were_made": "The learned potential PET-MAD-S 1.6 cooled 6 melts of about 102 atoms (starting temperature 3600 to 4200 K) at 80 to 830 K/ps, with its pressure corrected to DFT's, to 45% of their starting temperature, and then to 300 K in a few ps. VASP, in r²SCAN+rVV10 without spin, then relaxed each glass's atoms and volume at 0 K. Springs kept the hot anions from pairing. So fast a quench leaves more disorder than a real glass has, and the composition may really crystallise or unmix.", "cell": "Number 1 of 6. One cell's values scatter about the glass's.", "atoms_in_the_cell": {"La": 36, "O": 62, "Zr": 4}, "structure": {"method": "A learned potential's quench, last relaxed in r²SCAN+rVV10 by our DFT code.", "cubic_cell_side_angstrom": 12.01, "positions_angstrom": {"La": [[7.31, 10.37, 2.42], [9.1, 1.04, 5.25], [1.89, 9.24, 9.29], [0.35, 10.02, 0.7], [4.7, 6.72, 10.13], [11.13, 2.69, 7.4], [2.59, 11.92, 3.12], [5.96, 7.39, 4.22], [0.1, 10.86, 6.28], [10.07, 8.06, 3.26], [5.01, 3.72, 10.07], [0.02, 2.83, 3.98], [10.43, 1.47, 1.01], [1.68, 8.17, 4.07], [7.76, 7.34, 0.14], [3.12, 4.66, 4.39], [11.52, 6.2, 6.54], [11.06, 7.3, 9.9], [7.06, 1.19, 8.48], [6.25, 9.89, 9.59], [5.52, 1.63, 3.91], [4.44, 9.72, 0.82], [0.27, 0.58, 9.89], [10.84, 5.13, 0.89], [3.59, 0.38, 9.78], [6.24, 1.1, 0.28], [1.95, 6.83, 0.68], [8.75, 4.09, 9.99], [2.01, 2.8, 0.81], [9.61, 10.34, 8.33], [4.95, 4.74, 1.57], [1.39, 4.57, 9.6], [3.0, 1.92, 6.81], [6.31, 4.41, 6.31], [3.88, 10.41, 6.45], [8.18, 3.94, 2.9]], "O": [[5.68, 9.53, 5.29], [11.5, 1.04, 5.47], [4.57, 3.15, 5.52], [7.42, 2.76, 4.92], [10.82, 11.56, 11.55], [7.57, 9.11, 7.57], [6.42, 2.77, 1.91], [9.44, 6.07, 11.12], [5.13, 11.76, 2.13], [6.83, 7.63, 9.82], [6.18, 5.6, 11.82], [11.79, 9.47, 8.39], [9.35, 3.43, 0.46], [0.2, 7.88, 2.08], [9.55, 9.56, 1.43], [3.52, 8.16, 11.37], [1.72, 6.14, 5.61], [7.84, 11.8, 6.92], [9.67, 7.06, 7.96], [0.69, 4.27, 2.12], [10.84, 4.18, 5.57], [7.08, 9.69, 11.95], [4.84, 2.23, 8.41], [1.65, 10.53, 4.59], [11.21, 4.62, 8.71], [8.04, 11.47, 9.93], [1.81, 11.13, 10.93], [4.99, 11.29, 11.12], [0.36, 5.74, 11.33], [3.58, 5.26, 8.57], [9.1, 6.19, 2.18], [0.68, 8.49, 11.19], [6.14, 5.12, 3.56], [10.88, 0.32, 8.13], [6.97, 5.15, 8.61], [1.68, 3.18, 5.55], [4.06, 8.23, 8.44], [0.78, 1.11, 2.13], [3.3, 6.41, 2.66], [5.99, 8.35, 2.04], [8.82, 2.67, 8.03], [11.59, 7.97, 4.98], [2.39, 8.63, 6.41], [2.41, 9.85, 1.94], [2.11, 11.47, 7.92], [9.47, 9.03, 10.45], [3.21, 4.94, 11.65], [8.03, 8.86, 4.11], [4.45, 6.15, 5.84], [1.38, 2.38, 8.64], [7.31, 6.51, 6.1], [5.06, 11.38, 8.27], [8.33, 0.13, 0.93], [3.56, 2.87, 2.65], [9.83, 2.24, 3.19], [7.42, 11.74, 4.28], [4.06, 2.1, 11.42], [6.97, 2.55, 10.48], [1.23, 6.75, 8.41], [0.12, 2.4, 11.44], [9.76, 10.44, 5.81], [3.8, 0.4, 5.1]], "Zr": [[7.73, 7.06, 7.96], [3.0, 6.81, 7.14], [8.97, 10.59, 11.64], [7.62, 10.14, 5.71]]}}, "density": {"method": "The volume that VASP's r²SCAN+rVV10 gave after the learned potential's quench.", "known_error": "It was 4% from the measured density (root mean square) in 45 oxide glasses and dense films.", "g_per_cm3": 6.09}, "thermal_conductivity": {"method": "Calculated by the harmonic theory of Allen and Feldman, in r²SCAN+rVV10 without spin, by our plane-wave PAW DFT code. That relaxed the cell's atoms again at its volume, to 0.003 eV/Å, and found its force constants by perturbation theory, at 500 eV and Γ. They were interpolated to 4×4×4 wavevectors, with the long-ranged forces of the Born charges. A mode's diffusivity sums its couplings to the others by the heat flux, and we gave that sum's delta function a Gaussian's standard deviation of 0.79 meV, which is four spacings of the lower half of the modes. The modes have Bose–Einstein statistics, and the structure is frozen at every temperature. Anharmonicity, the long free paths of sound waves, any electrons' heat and a film's interfaces are left out.", "known_error": "It usually reads low, and it failed its check on films. For about 55 bulk oxide glasses at room temperature, it gave a median 0.8 of the measured value, and 0.65 to 1.1 for eight in ten. About a quarter of those were measured as diffusivities, which we multiplied by our own heat capacities. For 19 oxide and nitride films the median was 0.8 too, but that range was 0.5 to 1.6, and it predicted the changes between one laboratory's films no better than assuming none. In–Zn and In–Ga–Zn oxides read 0.45 to 0.75, and no oxide of Hf or Zr could be checked. Other temperatures are nearly unchecked, and the cold values can be much lower still, as Si₃N₄'s was at 100 K.", "at_300_k_w_per_m_k": 0.712, "along_x_y_and_z_at_300_k_w_per_m_k": [0.714, 0.726, 0.696], "by_temperature_w_per_m_k": {"100 K": 0.431, "150 K": 0.555, "200 K": 0.632, "250 K": 0.681, "300 K": 0.712, "400 K": 0.748, "500 K": 0.767, "600 K": 0.777}}, "dielectric_response": {"method": "Perturbation theory in r²SCAN+rVV10 by our DFT code, on a shifted 2×2×2 mesh, with the ions' part from the harmonic modes at Γ. One soft mode can dominate that part in a cell.", "known_error": "These weren't themselves checked against measurements. In 356 oxide cells both constants were a median 2% above those of a method in VASP, whose static constant erred by about 25% against measured oxides. That one was 1.6 to 1.8 times too high for five of nine films with much La or Zr, and only 0.4 to 0.6 of the four highest measured constants, those of Nb₂O₅, SrTa₂O₆, LaLuO₃ and a bismuth borate.", "electronic_dielectric_constant": 4.29, "static_dielectric_constant": 27.6, "mean_born_charges_e": {"La": 4.05, "O": -2.67, "Zr": 4.94}}, "notes_on_the_results": {"remarks": ["2 of the 6 melts showed Bragg peaks at first, and ended amorphous only when cooled again, faster."]}, "run_times": ["r²SCAN+rVV10 relaxation, perturbation theory with a field and Allen–Feldman sums in our DFT code (102 atoms): 822 s on 16 vCPUs (AMD EPYC)."]}